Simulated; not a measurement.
{"formula": "Ca2Zn2Ge", "space_group": "C2/m", "property": "relaxed structure and formation energy", "method": {"name": "r²SCAN", "program": "dft", "known_error": "On alloys and other crystals with few anions or none in our tests, it missed measured formation enthalpies by 0.05 eV per atom and volumes by 1.5% on average. Its competing phases and elements may have used any of our builds. Put on one zero, their energies agreed within 0.13 meV per atom in nine of ten, but about one magnetic run in fifty ended in another state."}, "notes": ["A learned potential took the relaxation's first steps, and DFT finished it. No distortion of lower symmetry was looked for, except any that an order of spins or orbitals brings, so the crystal may be unstable against one.", "The hull is built from a list of measured and predicted phases of these elements, in the same method. Most of those were relaxed by a learned potential and then loosely by DFT, which in a few left the potential's cell as it was.", "The states at the Fermi level are averaged over about 0.1 eV.", "A label such as Ca1 counts that element's sites, in the structure's order.", "The formation energy is relative to fcc Ca, hcp Zn and diamond Ge.", "Our list of phases has no other structure of this formula, so none was compared."], "structure": {"cell": {"a": 10.601, "b": 4.345, "c": 10.961, "beta": 116.6}, "sites": [["Ca", "4i", 0.0214, 0, 0.3424], ["Ca", "4i", 0.1972, 0, 0.112], ["Zn", "4i", 0.3587, 0, 0.4455], ["Zn", "4i", 0.4927, 0, 0.113], ["Ge", "4i", 0.2763, 0, 0.6657]], "relaxed_in": "r²SCAN", "before_relaxation": {"source": "a calculated one from the Alexandria database", "space_group": "C2/m", "cell": {"a": 10.727, "b": 4.368, "c": 11.033, "beta": 116.51}, "sites": [["Ca", "4i", 0.0205, 0, 0.3419], ["Ca", "4i", 0.1968, 0, 0.1122], ["Zn", "4i", 0.3591, 0, 0.4449], ["Zn", "4i", 0.4895, 0, 0.1132], ["Ge", "4i", 0.2769, 0, 0.6654]]}}, "values": {"formation_energy_eV_per_atom": -0.46, "energy_above_hull_meV_per_atom": 61, "cohesive_energy_eV_per_atom": 2.66, "band_gap_eV": 0.0, "states_at_fermi_level_per_eV_per_atom": 0.29, "unenhanced_sommerfeld_coefficient_mJ_per_K2_per_mol_of_atoms": 0.68, "density_g_per_cm3": 4.17, "volume_Å3_per_atom": 22.57, "magnetic_order": "none", "dimensions_of_bonding": 3, "is_polar": false, "nearest_neighbours_Å": {"Zn–Zn": 2.55, "Zn–Ge": 2.56, "Ca–Zn": 3.02}, "neighbours": {"Ca1": "7 Zn (2 at 3.02, 3 at 3.23 and 2 at 3.27 Å), 4 Ge (2 at 3.08, 1 at 3.12 and 1 at 3.36 Å) and 4 Ca (1 at 3.68, 1 at 3.75 and 2 at 3.89 Å)", "Ca2": "6 Zn at 3.07 to 3.27 Å, 2 Ge at 3.18 Å and 6 Ca at 3.75 to 3.89 Å", "Zn1": "3 Ge (2 at 2.59 and 1 at 2.91 Å), 1 Zn at 2.68 Å and 6 Ca (2 at 3.02, 1 at 3.23 and 3 at 3.27 Å)", "Zn2": "1 Zn at 2.55 Å, 1 Ge at 2.56 Å (Zn–Zn–Ge 118°) and 7 Ca (2 at 3.07, 1 at 3.13 and 4 at 3.23 Å)", "Ge": "4 Zn (1 at 2.56, 2 at 2.59 and 1 at 2.91 Å) and 6 Ca at 3.08 to 3.36 Å"}, "lowest_mixture_of_other_formulas": [{"formula": "CaZn2", "space_group": "Imma", "share_of_atoms": 0.4, "formation_energy_eV_per_atom": -0.318, "structure_is_from": "the Materials Project"}, {"formula": "CaZnGe", "space_group": "P6_3/mmc", "share_of_atoms": 0.4, "formation_energy_eV_per_atom": -0.624, "structure_is_from": "the Materials Project"}, {"formula": "Ca2Ge", "space_group": "Pnma", "share_of_atoms": 0.2, "formation_energy_eV_per_atom": -0.723, "structure_is_from": "the Materials Project"}], "energy_above_that_mixture_meV_per_atom": 61}, "notes_on_the_results": {"notes": ["No lower state came from starting with parallel spins.", "Its electrons could fill whole bands, but these overlap the next by at least 1.46 eV."]}, "run_times": {"relaxation_and_ground_state": ["The learned potential PET-MAD, first guess at the structure, which DFT may not use (10 atoms): 12 s on 4 vCPUs (AMD EPYC).", "r²SCAN single point, 2 runs (10 atoms): 10 s (144 k-points, light settings) and 22 s (48 k-points, spin-polarised) on 4 vCPUs (AMD EPYC).", "r²SCAN single point, 3 runs (10 atoms): from 9 s (144 k-points, spin-polarised, light settings) to 12 s (450 k-points) on 16 vCPUs (AMD EPYC), summing to 32 s.", "r²SCAN relaxation (10 atoms, 200 k-points, 5 steps): 15 s on 16 vCPUs (AMD EPYC).", "r²SCAN single point with band energies (10 atoms, 240 k-points, bands at 283 k-points): 19 s on 16 vCPUs (AMD EPYC).", "Together these used 21 vCPU-minutes."]}}